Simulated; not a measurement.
{"formula": "BaIr2GeAs", "space_group": "I4mm", "property": "orbital make-up of the electronic states", "method": {"name": "r²SCAN, with Löwdin's projections of the states", "program": "our DFT code", "known_error": "In our tests on 61 crystals, our DFT code and VASP agreed within 0.05 eV on a centre and 1 point on a share nine times in ten, but another choice of orbitals often changes a share by 10 to 60% of itself, and typically moves a centre by 0.1 eV, or by 0.3 for an early metal's d and 0.7 for a metal's p."}, "notes": ["Our DFT code projects the states on free atoms' orbitals, made orthogonal by Löwdin's method, and our own script averages over energy, so counts and shares are approximate.", "A shell's centre is the mean energy of the middle 80% of its filled states, over all its element's atoms, and its marks are the means around their 10% and 90% points. Its count includes its share of the bonds, so a formally empty shell has one too.", "Energies are from the Fermi level, and states are counted down to −12 eV, or −17 for Ba 5p, Ge 4s, Ge 4p, As 4s and As 4p. A shell may have gaps between its marks, so its centre is a mean and needn't be a level. Weight in a distant band can pull a mark far out, and the centre too.", "Densities of states are of both spins, and are converged to about 5%, except beside narrow peaks and in dips. Those at the Fermi level are averaged over about 0.1 eV, so beside a steep edge they take in its tail.", "The rest of the states lies in shells that aren't named, such as most elements' outer s, or in no orbital, as between the atoms. Most metals' empty p shells aren't projected on, so their neighbours' counts and shares take in part of that weight.", "The empty d shell of Ba is projected on for the shares, and not for the counts.", "The d shell of Ba is wide enough to take in part of the neighbours' states, so its weight at the Fermi level can be too high.", "These states are calculated without spin–orbit coupling, which would split Ba 5p and Ir 5d."], "structure": {"cell": {"a": 4.107, "c": 12.877}, "sites": [["Ba", "2a", 0, 0, 0], ["Ir", "4b", 0, 0.5, 0.2475], ["Ge", "2a", 0, 0, 0.3532], ["As", "2a", 0, 0, 0.6458]], "relaxed_in": "r²SCAN", "starting_structure": "a calculated one from the Open Quantum Materials Database"}, "values": {"filled_shells": {"Ba 5p": {"electrons_per_atom": 6.0, "centre_eV": -14.36, "lower_mark_eV": -14.7, "upper_mark_eV": -13.6}, "Ir 5d": {"electrons_per_atom": 8.0, "centre_eV": -3.4, "lower_mark_eV": -5.9, "upper_mark_eV": -1.5}, "Ge 4s": {"electrons_per_atom": 1.6, "centre_eV": -9.17, "lower_mark_eV": -10.4, "upper_mark_eV": -2.9}, "Ge 4p": {"electrons_per_atom": 3.1, "centre_eV": -3.76, "lower_mark_eV": -6.6, "upper_mark_eV": -1.1}, "As 4s": {"electrons_per_atom": 1.7, "centre_eV": -12.22, "lower_mark_eV": -13.7, "upper_mark_eV": -5.6}, "As 4p": {"electrons_per_atom": 3.7, "centre_eV": -4.8, "lower_mark_eV": -6.8, "upper_mark_eV": -1.6}}, "states_at_the_fermi_level_per_eV_per_atom": 0.4, "mean_states_per_eV_per_atom_in_ranges_from_the_fermi_level": {"−1.5 to 0 eV": 0.32, "−0.3 to 0 eV": 0.3, "0 to 0.3 eV": 0.47, "0 to 1.5 eV": 0.64}, "shares_at_the_fermi_level_percent": {"Ir 5d": 32, "Ba 5d": 28, "Ge 4p": 14, "As 4p": 12, "As 4s": 1, "Ge 4s": 1, "the rest": 12}, "states_at_the_fermi_level_per_eV_per_atom_of_its_element": {"Ba 5d": 0.55, "Ir 5d": 0.32, "Ge 4s": 0.025, "Ge 4p": 0.27, "As 4s": 0.026, "As 4p": 0.24}}, "ground_state": {"method": "r²SCAN", "program": "our DFT code", "energy_above_hull_meV_per_atom": 0, "magnetic_order": "none"}, "notes_on_the_results": {"notes": ["Within 1.5 eV of the Fermi level the density of states, per eV and atom and averaged over about 0.1 eV, is highest (0.94) at +1.05 eV. Within 1.5 eV of the Fermi level it is lowest (0.20) at −0.40 eV."]}, "run_times": {"this_property": ["Our DFT code, r²SCAN single point with density of states, 2 runs (5 atoms, 9×9×9 k-mesh, 17×17×17 k-mesh for the density of states): 19 s each on 16 vCPUs (AMD EPYC).", "Of these, the runs added for the analysis of the shells (methods run: r²SCAN) used 5.1 vCPU-minutes.", "Of these, the runs added for the analysis of the Fermi level (methods run: r²SCAN) used 5.1 vCPU-minutes.", "A calculation may also rest on runs that weren't added for it."]}}